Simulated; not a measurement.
{"formula": "SrPdCu2Ga", "space_group": "Imm2", "property": "electric field gradients and quadrupole couplings", "method": {"name": "r²SCAN", "program": "our DFT code", "known_error": "In our tests on 74 crystals, 83 quadrupole couplings of various elements lay typically 10% from the measured ones, and within 25% four times in five, though small ones can be far off."}, "notes": ["The gradients are for atoms at rest. Vzz is the tensor's principal value of largest size. A coupling is the size of eQVzz/h, for the isotope's tabulated quadrupole moment Q (Stone, IAEA, INDC(NDS)-0833, 2021). A site's number counts its element's sites in the structure's order.", "The gradient at Pd is what is left of large parts that cancel. In our repeats of gradients over 0.3 × 10²¹ V/m² that passed our other checks, our DFT code's and VASP's sizes differed by over a quarter at 3 of 36 sites of Pd and 12 of 55 of Pt."], "caution": "Some of these results are doubtful; see the notes after them.", "structure": {"cell": {"a": 4.338, "b": 4.401, "c": 9.798}, "sites": [["Sr", "2a", 0, 0, 0], ["Pd", "2b", 0, 0.5, 0.2532], ["Cu", "2a", 0, 0, 0.381], ["Cu", "2b", 0, 0.5, 0.7502], ["Ga", "2a", 0, 0, 0.6315]], "relaxed_in": "r²SCAN", "starting_structure": "a calculated one from the Alexandria database"}, "values": {"sites": {"Sr": {"Vzz_1e21_V_per_m2": -2.04, "asymmetry": 0.2, "isotope": "87Sr", "quadrupole_coupling_size_MHz": 15.0, "highest_NQR_line_MHz": 2.5}, "Pd": {"Vzz_1e21_V_per_m2": 5.91, "asymmetry": 0.67, "isotope": "105Pd", "quadrupole_coupling_size_MHz": 94.3, "highest_NQR_line_MHz": 26.4}, "Cu1": {"Vzz_1e21_V_per_m2": 3.08, "asymmetry": 0.13, "Vzz_axis": "along a", "isotope": "63Cu", "quadrupole_coupling_size_MHz": 16.4, "highest_NQR_line_MHz": 8.2}, "Cu2": {"Vzz_1e21_V_per_m2": 3.83, "asymmetry": 0.21, "Vzz_axis": "along c", "isotope": "63Cu", "quadrupole_coupling_size_MHz": 20.4, "highest_NQR_line_MHz": 10.3}, "Ga": {"Vzz_1e21_V_per_m2": -2.44, "asymmetry": 0.57, "isotope": "69Ga", "quadrupole_coupling_size_MHz": 10.1, "highest_NQR_line_MHz": 5.32}}}, "ground_state": {"method": "r²SCAN", "program": "our DFT code", "energy_above_hull_meV_per_atom": 116, "magnetic_order": "none"}, "notes_on_the_results": {"notes": ["By Löwdin's projections, Cu1's d orbitals hold 9.76 electrons, and dxy + dx²−y² − (dxz + dyz)/2 − dz² is −0.02, with z along the axis of Vzz; Cu2's d orbitals hold 9.76 electrons, and dxy + dx²−y² − (dxz + dyz)/2 − dz² is −0.01, with z along the axis of Vzz. These counts move charge from anions to cations, so they compare only between sites with like neighbours, and to about 0.03 electron. A positive imbalance makes Vzz more positive, but uneven p orbitals, which aren't counted, often outweigh it.", "At Sr, Pd and Ga, a coarser mesh of k-points may change the gradient by up to a quarter, or by 0.04 × 10²¹ V/m² where it is small."]}, "run_times": {"this_property": ["Our DFT code, r²SCAN single point with electric field gradients (5 atoms, 4,500 k-points): 31 s on 16 vCPUs (AMD EPYC).", "Our DFT code, r²SCAN single point with electric field gradients (5 atoms, 2,025 k-points): 41 s on 4 vCPUs (AMD EPYC).", "Our DFT code, r²SCAN single point (5 atoms, 972 k-points): 40 s on 4 vCPUs (Intel Xeon).", "Together these used 14 vCPU-minutes."]}}